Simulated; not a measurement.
{"formula": "MnGeSe3", "space_group": "P2_1/m", "property": "one free layer's structure and bands, and the energy to peel it off the crystal", "method": {"name": "r²SCAN+rVV10", "program": "dft", "known_error": "Layers with moments or a Hubbard U are all but untested against measurement, and in our tests of r²SCAN+rVV10 on others its exfoliation energies lay within the wide scatter of measurements for three crystals and 35% under the one measurement for a fourth, and of gapless layers only graphene has been compared, whose work function it put 0.3 eV too low."}, "notes": ["The layer's values leave out spin–orbit coupling.", "The free layer keeps the order of spins that it has within the crystal, and no other was tried.", "r²SCAN can give a metal moments that the real one lacks, so the layer's may be false, and so may the bands that it has with them.", "The shortest contact between the crystal's layers is Se–Se.", "The layer was relaxed with about 14 Å of vacuum between its images, keeping its symmetry, and wasn't tested for distortions or unstable vibrations. Its cell is converged to about 0.3% by its stress, with any steps made between relaxations in fixed cells.", "The space group and the ground state are the bulk crystal's, as are the sizes of the errors in the later notes, though their warnings about the method hold for the layer too.", "The remaining notes are on the crystal's structure and ground state.", "Without a U, r²SCAN+rVV10 can turn an insulating sulfide or selenide with moments into a metal, as r²SCAN did GaV₄S₈ in our tests, though most such metals had no gap in HSE06 either.", "r²SCAN+rVV10 can give a metal moments that are too large, or that the real one lacks, and can choose the wrong order."], "caution": "Some of these results are doubtful; see the notes after them.", "values": {"exfoliation_energy_meV_per_Å2": 20.2, "exfoliation_energy_meV_per_atom": 48, "exfoliation_energy_from_a_better_stacking_meV_per_Å2": 21.7, "layer_band_gap_eV": 0.0, "layer_states_at_fermi_level_per_eV_per_atom": 0.39, "layer_work_function_eV": 5.41, "layer_magnetic_order": "ferromagnetic", "layer_net_moment_μB_per_formula_unit": 3.3, "layer_thickness_between_outermost_nuclei_Å": 6.2, "layer_strain_when_freed_percent": {"least": -0.2, "greatest": -0.1}, "layer_spacing_in_the_crystal_Å": 9.21, "shortest_contact_between_layers_Å": 3.74}, "structure": {"free_layer": {"layer_group_in_its_standard_setting": "p2_1/m11", "cell": {"a": 3.648, "b": 6.462, "gamma": 90.0}, "columns": ["element", "x", "y", "height_Å", "moment_within_its_sphere_μB"], "atoms": [["Mn", 0.75, 0.0767, -1.606, 3.62], ["Mn", 0.25, 0.9233, 1.606, 3.62], ["Ge", 0.25, 0.5729, -1.83, -0.04], ["Ge", 0.75, 0.4271, 1.83, -0.04], ["Se", 0.75, 0.3969, -3.098, -0.09], ["Se", 0.25, 0.9157, -2.991, -0.13], ["Se", 0.25, 0.2271, -0.097, -0.15], ["Se", 0.75, 0.7729, 0.097, -0.15], ["Se", 0.75, 0.0843, 2.991, -0.13], ["Se", 0.25, 0.6031, 3.098, -0.09]], "relaxed_in": "r²SCAN+rVV10"}, "bulk_crystal": {"cell": {"a": 6.471, "b": 3.654, "c": 9.207, "beta": 89.86}, "sites": [["Mn", "2e", 0.0768, 0.25, 0.3262], ["Ge", "2e", 0.425, 0.25, 0.6979], ["Se", "2e", 0.0823, 0.25, 0.825], ["Se", "2e", 0.3978, 0.25, 0.1648], ["Se", "2e", 0.7719, 0.25, 0.5097]], "relaxed_in": "r²SCAN+rVV10", "starting_structure": "a calculated one from the Alexandria database"}}, "ground_state": {"method": "r²SCAN+rVV10", "program": "dft", "energy_above_hull_meV_per_atom": 63, "magnetic_order": "ferromagnetic"}, "notes_on_the_results": {"notes": ["By an estimate from runs of rigid layers, the crystal would gain 1.5 meV/Å² by sliding its layers to another stacking."]}, "run_times": {"this_property": ["r²SCAN+rVV10 single point, 12 runs (10 atoms, spin-polarised): from 20 s (135 k-points, cell with vacuum) to 91 s (1,080 k-points) on 16 vCPUs (AMD EPYC), summing to 11 min.", "r²SCAN+rVV10 relaxation in a fixed cell, 4 runs (10 atoms, 135 k-points, spin-polarised, cell with vacuum): from 25 s (4 steps) to 30 s (5 steps) on 16 vCPUs (AMD EPYC), summing to 1.8 min.", "r²SCAN+rVV10 single point with band energies (10 atoms, 135 k-points, bands at 144 k-points, spin-polarised, cell with vacuum): 45 s on 16 vCPUs (AMD EPYC).", "Together these used 3.7 vCPU-hours."]}}